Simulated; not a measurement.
{"formula": "KLaS2", "space_group": "R-3m", "property": "refractive index and optical absorption", "method": {"name": "r²SCAN+rVV10 by independent particles, moved to HSE06's gap, without excitons, local fields, phonons or spin–orbit coupling", "program": "dft", "known_error": "In our tests on 54 crystals with direct gaps over 1.2 eV, it missed the refractive index measured below the gap by 3% on average, while Abbe numbers were about a quarter too high, and absorption near the edge was often only half the measured."}, "notes": ["r²SCAN+rVV10 misplaces the f levels of La, so the transitions from or to them are unreliable.", "The onsets share the error of HSE06's gap. In our tests on 150 semiconductors to which it gave 1 to 4 eV, HSE06 missed the measured gap by 0.3 eV on average, and was up to about 1 eV too narrow in ionic ones.", "Coordinates of k are in the reciprocal axes of the conventional cell.", "The remaining notes are on the crystal's structure and ground state.", "The gap in r²SCAN+rVV10 is typically 20 to 30% too narrow, by our tests."], "structure": {"cell": {"a": 4.273, "c": 21.747}, "sites": [["K", "3a", 0, 0, 0], ["La", "3b", 0, 0, 0.5], ["S", "6c", 0, 0, 0.2374]], "relaxed_in": "r²SCAN+rVV10", "starting_structure": "a measured one from the Crystallography Open Database"}, "values": {"refractive_index_at_long_wavelengths": 2.13, "electronic_permittivity": 4.55, "refractive_index_at_589_nm": 2.23, "refractive_index_at_589_nm_by_polarisation": {"across c": 2.28, "along c": 2.14}, "birefringence_at_long_wavelengths": 0.116, "birefringence_at_589_nm": 0.141, "abbe_number": 15, "onset_of_direct_absorption_at_1_per_μm_eV": 3.78, "onset_above_band_gap_eV": 0.3, "onset_of_direct_absorption_at_10_per_μm_eV": 3.88, "direct_absorption_at_589_nm_per_μm": 0, "efficiency_of_an_ideal_solar_cell_0.5_μm_thick_by_direct_absorption_percent": 0.3}, "measured": ["The measured optical gap is 3.82 eV, at room temperature, from the photoluminescence excitation spectrum, on a lightly Eu-doped single crystal, taken here to be of the form with space group R-3m (Jarý et al., Materials, 2015).", "A measured optical gap includes the effect of vibrations, which usually narrow it, by as much as 1 eV in the widest gaps. The exciton's binding lowers it too, and only some calculations include that. It can lie above a calculated one where the gap is indirect or forbidden, or where it is read from a Tauc plot, which depends on the kind of transition that is assumed."], "ground_state": {"method": "r²SCAN+rVV10", "program": "dft", "energy_above_hull_meV_per_atom": 0, "magnetic_order": "none"}, "notes_on_the_results": {"notes": ["Every transition is moved up by 0.60 eV, which makes the least direct gap 3.78 eV, as in HSE06. The band gap in HSE06 is 3.48 eV, and without phonons nothing is absorbed between the two.", "The transition across r²SCAN+rVV10's least direct gap, at the zone-boundary point k = (0, 0.5, 1), is allowed: its Kane energy 2|p|²/m is 1.47 eV, as a mean over polarisations (2.2 across c and 0.00 along c). Another strong transition lies only 0.06 eV higher, and isn't counted.", "The polarisations' onsets lie close together: their spread, from where one reaches 1 per μm to where all do, is 0.04 eV.", "Up to 11 eV, the mean ε₂, smoothed, has peaks of 5.1 at 4.5 eV, 5.9 at 5.3 eV and 7.2 at 7.3 eV."]}, "run_times": {"this_property": ["HSE06 single point with band energies (4 atoms, 108 k-points, bands at 3 k-points): 10 s on 16 vCPUs (Intel Xeon).", "r²SCAN+rVV10 single point with independent-particle optics, 2 runs (4 atoms, 196 k-points): 6 s (1 k-point for the optics, 22 empty bands) and 2.7 min (34 empty bands) on 4 vCPUs (AMD EPYC).", "Together these used 14 vCPU-minutes."]}}